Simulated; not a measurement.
{"formula": "MnMo2Cl10", "space_group": "P-1", "property": "electric field gradients and quadrupole couplings", "method": {"name": "r²SCAN+U+rVV10 (U = 1.7 eV on Mn and 2.7 eV on Mo)", "program": "dft", "known_error": "In our tests on 74 crystals, none a known magnet or with a U, 83 quadrupole couplings lay typically 10% from the measured ones, but small ones can be far off, and in four salts with nearly degenerate d orbitals Fe's Mössbauer splittings were mostly 1.6 to 3 times too large."}, "notes": ["The gradients are for atoms at rest. Vzz is the tensor's principal value of largest size. A coupling is the size of eQVzz/h, for the isotope's tabulated quadrupole moment Q (Stone, IAEA, INDC(NDS)-0833, 2021). A site's number counts its element's sites in the structure's order.", "The gradients are those of the magnetic state, whose order, uneven filling of the orbitals or slight distortion can give a site a gradient or an asymmetry that the structure's symmetry forbids. Where it makes a site's atoms differ, the largest is given. An NQR line leaves out the hyperfine field of that order, which would split it.", "The remaining notes are on the crystal's structure and ground state.", "r²SCAN+U+rVV10 can choose the wrong magnetic order, or give one to a crystal that really has none.", "With a U, an order of the d orbitals can distort a crystal far more than it really does."], "caution": "Some of these results are doubtful; see the notes after them.", "structure": {"cell": {"a": 9.444, "b": 11.756, "c": 12.396, "alpha": 78.83, "beta": 71.4, "gamma": 87.04}, "sites": [["Mn", "2i", 0.0846, 0.2509, 0.2274], ["Mn", "2i", 0.094, 0.2512, 0.7217], ["Mo", "2i", 0.0989, 0.7492, 0.9791], ["Mo", "2i", 0.1042, 0.7503, 0.475], ["Mo", "2i", 0.4935, 0.2492, 0.1255], ["Mo", "2i", 0.496, 0.2449, 0.6225], ["Cl", "2i", 0.0855, 0.1337, 0.9051], ["Cl", "2i", 0.0881, 0.1319, 0.4147], ["Cl", "2i", 0.0898, 0.8679, 0.2882], ["Cl", "2i", 0.092, 0.3679, 0.5438], ["Cl", "2i", 0.0938, 0.3697, 0.037], ["Cl", "2i", 0.0974, 0.6257, 0.1613], ["Cl", "2i", 0.0984, 0.6258, 0.6574], ["Cl", "2i", 0.0998, 0.8753, 0.7978], ["Cl", "2i", 0.2921, 0.3626, 0.7257], ["Cl", "2i", 0.3021, 0.631, 0.8707], ["Cl", "2i", 0.3052, 0.8757, 0.4794], ["Cl", "2i", 0.3075, 0.1293, 0.1177], ["Cl", "2i", 0.3081, 0.123, 0.6156], ["Cl", "2i", 0.3079, 0.6298, 0.3677], ["Cl", "2i", 0.3099, 0.8694, 0.9815], ["Cl", "2i", 0.3148, 0.3701, 0.2255], ["Cl", "2i", 0.4919, 0.8613, 0.7082], ["Cl", "2i", 0.4955, 0.6387, 0.0478], ["Cl", "2i", 0.4974, 0.6375, 0.5513], ["Cl", "2i", 0.4968, 0.8631, 0.2012]], "relaxed_in": "r²SCAN+U+rVV10 (U = 1.7 eV on Mn and 2.7 eV on Mo)", "starting_structure": "a guess, made by putting other elements into another crystal's structure, and relaxing or resizing it with learned potentials"}, "values": {"sites": {"Mn1": {"Vzz_1e21_V_per_m2": -2.12, "asymmetry": 0.27, "isotope": "55Mn", "quadrupole_coupling_size_MHz": 16.9, "highest_NQR_line_MHz": 5.0}, "Mn2": {"Vzz_1e21_V_per_m2": -2.91, "asymmetry": 0.51, "isotope": "55Mn", "quadrupole_coupling_size_MHz": 23.2, "highest_NQR_line_MHz": 6.65}, "Mo1": {"Vzz_1e21_V_per_m2": 3.81, "asymmetry": 0.7, "isotope": "95Mo", "quadrupole_coupling_size_MHz": 2.03, "highest_NQR_line_MHz": 0.564}, "Mo2": {"Vzz_1e21_V_per_m2": -1.42, "asymmetry": 0.81, "isotope": "95Mo", "quadrupole_coupling_size_MHz": 0.757, "highest_NQR_line_MHz": 0.207}, "Mo3": {"Vzz_1e21_V_per_m2": -0.98, "asymmetry": 0.18, "isotope": "95Mo", "quadrupole_coupling_size_MHz": 0.523, "highest_NQR_line_MHz": 0.156}, "Mo4": {"Vzz_1e21_V_per_m2": 11.5, "asymmetry": 0.05, "isotope": "95Mo", "quadrupole_coupling_size_MHz": 6.13, "highest_NQR_line_MHz": 1.84}, "Cl1": {"Vzz_1e21_V_per_m2": -14.4, "asymmetry": 0.45, "Vzz_axis": "at 90° to its shortest bond (to Mn)", "isotope": "35Cl", "quadrupole_coupling_size_MHz": 28.4, "highest_NQR_line_MHz": 14.7}, "Cl2": {"Vzz_1e21_V_per_m2": -10.1, "asymmetry": 0.96, "Vzz_axis": "at 89° to its shortest bond (to Mo)", "isotope": "35Cl", "quadrupole_coupling_size_MHz": 19.9, "highest_NQR_line_MHz": 11.4}, "Cl3": {"Vzz_1e21_V_per_m2": -13.6, "asymmetry": 0.63, "Vzz_axis": "at 89° to its shortest bond (to Mn)", "isotope": "35Cl", "quadrupole_coupling_size_MHz": 26.8, "highest_NQR_line_MHz": 14.3}, "Cl4": {"Vzz_1e21_V_per_m2": -12.8, "asymmetry": 0.37, "Vzz_axis": "at 88° to its shortest bond (to Mn)", "isotope": "35Cl", "quadrupole_coupling_size_MHz": 25.2, "highest_NQR_line_MHz": 12.9}, "Cl5": {"Vzz_1e21_V_per_m2": 9.92, "asymmetry": 0.96, "Vzz_axis": "towards a neighbouring Mo", "isotope": "35Cl", "quadrupole_coupling_size_MHz": 19.6, "highest_NQR_line_MHz": 11.2}, "Cl6": {"Vzz_1e21_V_per_m2": -10.6, "asymmetry": 0.61, "Vzz_axis": "at 90° to its shortest bond (to Mo)", "isotope": "35Cl", "quadrupole_coupling_size_MHz": 21.0, "highest_NQR_line_MHz": 11.1}, "Cl7": {"Vzz_1e21_V_per_m2": 9.63, "asymmetry": 0.97, "Vzz_axis": "towards a neighbouring Mo", "isotope": "35Cl", "quadrupole_coupling_size_MHz": 19.0, "highest_NQR_line_MHz": 10.9}, "Cl8": {"Vzz_1e21_V_per_m2": 8.82, "asymmetry": 0.96, "Vzz_axis": "towards a neighbouring Mo", "isotope": "35Cl", "quadrupole_coupling_size_MHz": 17.4, "highest_NQR_line_MHz": 9.95}, "Cl9": {"Vzz_1e21_V_per_m2": -15.9, "asymmetry": 0.44, "Vzz_axis": "at 90° to its shortest bond (to Mn)", "isotope": "35Cl", "quadrupole_coupling_size_MHz": 31.5, "highest_NQR_line_MHz": 16.2}, "Cl10": {"Vzz_1e21_V_per_m2": -12.4, "asymmetry": 0.51, "Vzz_axis": "at 90° to its shortest bond (to Mo)", "isotope": "35Cl", "quadrupole_coupling_size_MHz": 24.4, "highest_NQR_line_MHz": 12.7}, "Cl11": {"Vzz_1e21_V_per_m2": -13.3, "asymmetry": 0.34, "Vzz_axis": "at 90° to its shortest bond (to Mo)", "isotope": "35Cl", "quadrupole_coupling_size_MHz": 26.2, "highest_NQR_line_MHz": 13.4}, "Cl12": {"Vzz_1e21_V_per_m2": 11.6, "asymmetry": 0.21, "Vzz_axis": "towards a neighbouring Mo", "isotope": "35Cl", "quadrupole_coupling_size_MHz": 22.9, "highest_NQR_line_MHz": 11.5}, "Cl13": {"Vzz_1e21_V_per_m2": 10.4, "asymmetry": 0.55, "Vzz_axis": "towards a neighbouring Mo", "isotope": "35Cl", "quadrupole_coupling_size_MHz": 20.6, "highest_NQR_line_MHz": 10.8}, "Cl14": {"Vzz_1e21_V_per_m2": -12.8, "asymmetry": 0.37, "Vzz_axis": "at 90° to its shortest bond (to Mo)", "isotope": "35Cl", "quadrupole_coupling_size_MHz": 25.3, "highest_NQR_line_MHz": 12.9}, "Cl15": {"Vzz_1e21_V_per_m2": -12.6, "asymmetry": 0.55, "Vzz_axis": "at 90° to its shortest bond (to Mo)", "isotope": "35Cl", "quadrupole_coupling_size_MHz": 24.8, "highest_NQR_line_MHz": 13.0}, "Cl16": {"Vzz_1e21_V_per_m2": 11.7, "asymmetry": 0.26, "Vzz_axis": "towards a neighbouring Mo", "isotope": "35Cl", "quadrupole_coupling_size_MHz": 23.1, "highest_NQR_line_MHz": 11.7}, "Cl17": {"Vzz_1e21_V_per_m2": 6.3, "asymmetry": 0.17, "Vzz_axis": "towards a neighbouring Mo", "isotope": "35Cl", "quadrupole_coupling_size_MHz": 12.5, "highest_NQR_line_MHz": 6.26}, "Cl18": {"Vzz_1e21_V_per_m2": 6.82, "asymmetry": 0.14, "Vzz_axis": "towards a neighbouring Mo", "isotope": "35Cl", "quadrupole_coupling_size_MHz": 13.5, "highest_NQR_line_MHz": 6.76}, "Cl19": {"Vzz_1e21_V_per_m2": -9.75, "asymmetry": 0.93, "Vzz_axis": "at 90° to its shortest bond (to Mo)", "isotope": "35Cl", "quadrupole_coupling_size_MHz": 19.3, "highest_NQR_line_MHz": 10.9}, "Cl20": {"Vzz_1e21_V_per_m2": 9.14, "asymmetry": 0.79, "Vzz_axis": "towards a neighbouring Mo", "isotope": "35Cl", "quadrupole_coupling_size_MHz": 18.1, "highest_NQR_line_MHz": 9.93}}}, "ground_state": {"method": "r²SCAN+U+rVV10", "program": "dft", "energy_above_hull_meV_per_atom": 15, "magnetic_order": "ferrimagnetic"}, "notes_on_the_results": {"notes": ["By Löwdin's projections, Cl1's p orbital along the axis of Vzz holds 1.94 electrons, and the two across it 1.72 each on average; Cl3's p orbital along the axis of Vzz holds 1.94 electrons, and the two across it 1.73 each on average; Cl9's p orbital along the axis of Vzz holds 1.95 electrons, and the two across it 1.71 each on average. These counts move charge from anions to cations, so they compare only between sites with like neighbours, and to about 0.03 electron. In our tests such counts followed large changes of a gradient, but not always those of about 10%.", "Where the asymmetry is near 1, Vzz's sign and axis say little.", "The remaining notes are on the crystal's structure and ground state.", "The crystal's relaxation began in space group C2/c with 26 atoms in the primitive cell, and didn't keep that symmetry.", "The electrons with a U may settle in several states, and this is the lowest that a search found in this cell.", "A U works against bonds between atoms of Mo or W, and favours moments in their place. In this crystal, atoms of Mo or W have moments, and their polyhedra share edges or faces. Not all such neighbours really bond. But if these do, their moments, their couplings and the gap may be false, and a form with shorter bonds may be more stable.", "The gap in r²SCAN+U+rVV10 may be too narrow, but a U on Mo or W can also open a gap in a crystal that is really a metal."]}, "run_times": {"this_property": ["r²SCAN+U+rVV10 single point with electric field gradients (52 atoms, 96 k-points, spin-polarised): 17 min on 32 vCPUs (Intel Xeon).", "r²SCAN+U+rVV10 single point (52 atoms, 96 k-points, spin-polarised): 20 min on 32 vCPUs (Intel Xeon).", "Together these used 20 vCPU-hours."]}}